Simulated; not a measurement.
{"formula": "Ba5Te4Se", "space_group": "Immm", "property": "lattice thermal conductivity", "of": {"temperature_K": 600}, "method": {"name": "the phonons' Boltzmann equation with three-phonon, four-phonon and isotope scattering, and wave-like tunnelling between branches, on forces from r²SCAN+rVV10", "program": "The DFT code, phono3py 4.13 and FourPhonon 1.3, with our own scripts for the force constants", "known_error": "In our test of r²SCAN near 300 K on 44 crystals that are bonded in three dimensions, it lay typically 13% above single crystals' measured values and 50% above polycrystals', and one in ten was off by a factor of 2."}, "notes": ["Te and Se are ordered here on sites with like surroundings, over which a real sample may mix them at random. The conductivity is the ordered model's. Scattering by disorder is left out, so the disordered alloy's may be several times lower, above all where it mixes unlike masses.", "The conductivity is a mean over directions, for the perfect lattice as it is at 0 K, whether or not that survives to this temperature.", "The force constants were fitted to the forces in 128 randomly displaced supercells, with Born charges found by perturbation theory with r²SCAN.", "The strongest bonds set the cubic forces' share, which says little of a loosely held atom.", "The carriers' medians are weighted by the heat that each mode carries, and that of the free path needn't be the product of the other two. These medians follow whichever modes still carry the heat, so more scattering can raise them.", "Branches are counted from the lowest at each wavevector.", "The phonons' mesh has 990 wavevectors, and a listed mode's share of the heat is that of all its equivalent wavevectors together. The modes nearest Γ also stand for the longer waves that the mesh misses, so their shares, and those of the lowest frequencies, depend on the mesh. The four-phonon rates are sampled at random, so the lifetime and share of a mode that is scattered mostly that way can be far off.", "Tunnelling between branches is in the conductivity, and is left out of the shares of the heat and of the medians.", "An element's sites are numbered in the order in which the structure lists them.", "Wavevectors q are in the reciprocal axes of the conventional cell.", "The values leave out spin–orbit coupling.", "The remaining notes are on the crystal's structure and ground state.", "The gap in r²SCAN+rVV10 is typically 20 to 30% too narrow, by our tests.", "With spin–orbit coupling a gap in r²SCAN+rVV10 is usually too narrow, so it needn't be nearer the real one than the gap without."], "structure": {"cell": {"a": 4.894, "b": 6.948, "c": 24.544}, "sites": [["Ba", "2a", 0, 0, 0], ["Ba", "4i", 0, 0, 0.2014], ["Ba", "4i", 0, 0, 0.4066], ["Te", "4j", 0.5, 0, 0.0997], ["Te", "4j", 0.5, 0, 0.3032], ["Se", "2d", 0.5, 0, 0.5]], "relaxed_in": "r²SCAN+rVV10", "starting_structure": "a calculated one from the Alexandria database"}, "values": {"conductivity_W_per_m_K": 2.1, "conductivity_by_axis_W_per_m_K": {"a": 2.2, "b": 2.3, "c": 1.8}, "isotopically_pure_conductivity_W_per_m_K": 2.1, "conductivity_in_100_nm_grains_W_per_m_K": 1.7, "conductivity_by_axis_within_one_100_nm_grain_W_per_m_K": {"a": 1.7, "b": 1.8, "c": 1.5}, "frequency_below_which_heat_is_carried_in_100_nm_grains_cm-1": {"50%": 48, "90%": 85}, "percent_of_heat_by_the_lowest_three_branches_in_100_nm_grains": 43, "lattice_thermal_diffusivity_mm2_per_s": 2.1, "isochoric_heat_capacity_MJ_per_m3_K": 0.99, "heat_carriers": {"median_free_path_nm": 13, "median_speed_km_per_s": 1.5, "median_lifetime_ps": 7.3, "percent_of_heat_capacity_that_carries_half_the_heat": 4.3}, "frequency_below_which_heat_is_carried_cm-1": {"50%": 42, "90%": 79}, "percent_of_heat_by_frequency_cm-1": {"0 to 10": 10, "10 to 20": 11, "20 to 30": 12, "30 to 40": 14, "40 to 50": 15, "50 to 60": 13, "60 to 70": 9, "70 to 80": 6, "80 to 90": 4, "90 to 100": 3, "over 100": 3}, "percent_of_heat_by_branch": {"1": 27, "2": 15, "3": 11, "4": 8, "5": 5, "6": 5, "7 to 30": 29}, "modes_that_carry_the_most_heat": [{"branch": 1, "at": "q = (1/15, 1/11, 1/3)", "equivalent_wavevectors": 8, "frequency_cm-1": 12, "speed_km_per_s": 1.5, "lifetime_ps": 150, "percent_of_heat": 2.2}, {"branch": 1, "at": "q = (1/15, 0, 0)", "equivalent_wavevectors": 2, "frequency_cm-1": 7, "speed_km_per_s": 1.6, "lifetime_ps": 360, "percent_of_heat": 1.9}, {"branch": 1, "at": "q = (1/15, 0, 1/3)", "equivalent_wavevectors": 4, "frequency_cm-1": 10, "speed_km_per_s": 1.5, "lifetime_ps": 210, "percent_of_heat": 1.6}, {"branch": 2, "at": "q = (0, 1/11, 0)", "equivalent_wavevectors": 2, "frequency_cm-1": 7, "speed_km_per_s": 1.5, "lifetime_ps": 340, "percent_of_heat": 1.6}, {"branch": 1, "at": "q = (0, 1/11, 0)", "equivalent_wavevectors": 2, "frequency_cm-1": 7, "speed_km_per_s": 1.5, "lifetime_ps": 340, "percent_of_heat": 1.6}, {"branch": 1, "at": "q = (0, 0, 1/3)", "equivalent_wavevectors": 2, "frequency_cm-1": 7, "speed_km_per_s": 1.6, "lifetime_ps": 300, "percent_of_heat": 1.5}, {"branch": 2, "at": "q = (1/15, 0, 1/3)", "equivalent_wavevectors": 4, "frequency_cm-1": 10, "speed_km_per_s": 1.5, "lifetime_ps": 180, "percent_of_heat": 1.4}, {"branch": 1, "at": "q = (1/15, 2/11, 1/3)", "equivalent_wavevectors": 8, "frequency_cm-1": 17, "speed_km_per_s": 1.5, "lifetime_ps": 84, "percent_of_heat": 1.0}], "heat_capacity_weighted_anharmonic_linewidth_percent_of_frequency": 3.2, "that_linewidth_without_four_phonon_scattering_percent": 1.4, "cubic_forces_at_classical_thermal_displacements_percent_of_harmonic": 29, "four_phonon_percent_of_heat_carrying_phonons_scattering": 24, "tunnelling_percent_of_conductivity": 13}, "ground_state": {"method": "r²SCAN+rVV10", "program": "dft", "energy_above_hull_meV_per_atom": 12, "magnetic_order": "none"}, "notes_on_the_results": {"notes": ["The conductivity would be 49% higher without four-phonon scattering, and 1% lower in the relaxation-time approximation. The rise without four-phonon scattering is more than those collisions' share suggests, partly since it rests on modes with little other scattering, which are sampled coarsely.", "Our own correction for the longest sound waves, which phono3py's mesh samples poorly, gives 6% of the conductivity.", "The grains' walls are taken to scatter every phonon. The conductivity in grains includes 0.28 W/(m K) of tunnelling, which was calculated again with the walls' scattering added to the modes' widths. The values by axis within one grain include tunnelling.", "Tunnelling isn't calculated again for the mean values without four-phonon scattering and with one isotope of each element, but is held at 0.28 W/(m K).", "By the fitted force constants, the lowest optical mode at Γ is 40 cm⁻¹, moving the atoms mostly along b, with 62% of its kinetic energy on Ba (29% on Ba2 and 24% on Ba1) and 32% on Te (25% on Te2); and the lowest mode of the waves that double the cell, at the zone-boundary point q = (0, 0, 1), is 21 cm⁻¹, moving the atoms mostly along b, with 51% of its kinetic energy on Ba (39% on Ba2 and 12% on Ba3) and 49% on Te (36% on Te2 and 13% on Te1). Under 40 cm⁻¹ the fit can be off by tens of cm⁻¹, and can hide a weak instability. A mode can be low because its atoms are heavy, so these shares needn't show which atom is held most loosely.", "A separate calculation of its harmonic spectrum, by frozen waves, found no imaginary mode at its own wavevectors."]}, "run_times": {"this_property": ["Drawing of randomly displaced supercells: 2 s on 4 vCPUs (AMD EPYC).", "r²SCAN+rVV10 single point, 132 runs: from 7 s (30 atoms, 2×2×2 k-mesh) to 27 s (50 atoms, 2×2×2 k-mesh) on 16 vCPUs, summing to 35 min.", "r²SCAN DFPT permittivity and Born charges with their ground state (10 atoms, 40 k-points, further k-points of its own for the field's response): 50 s on 16 vCPUs (AMD EPYC).", "phono3py and FourPhonon, phonon Boltzmann transport with three-phonon scattering and randomly sampled four-phonon processes, after a fit of force constants to given forces (10 atoms, 990 three-phonon q-points): 4.5 min on 16 vCPUs (Intel Xeon).", "Together these used 11 vCPU-hours."]}}